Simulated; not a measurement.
{"formula": "K2FeP2O7", "space_group": "P-42_1m", "property": "dielectric response", "method": {"name": "r²SCAN+U (U = 2.5 eV on Fe) finite displacements for the vibrations and the Born charges, by forces and Berry phases, and HSE06 perturbation theory for the electronic permittivity, at 0 K, in its magnetic order", "program": "dft", "known_error": "In our tests of this method on magnetic insulators in which HSE06 gave a value, most of them with a U, the electronic permittivity was typically 5% from the measured one (12 crystals, whose mean errors reached 10%), and the static one typically 7% (15, many measured at room temperature, whose mean errors reached 21%)."}, "notes": ["Perturbation theory here doesn't take r²SCAN with spin, so the electronic permittivity is HSE06's, on the same structure.", "The indices and the reflectance, at normal incidence, hold well below the gap and above the vibrations, and the polarisability is by Clausius and Mossotti's relation. A single permittivity is a mean over directions, and the single index and the reflectance follow from the mean electronic permittivity. The principal indices are listed lowest first, and the birefringence is their spread.", "Tensors have x along a and y in the plane of a and b, and a Born tensor is that of the atom at its site's listed position, with a row for each direction of the field. An element's sites are numbered in the structure's order.", "The listed frequencies are harmonic, at Γ and transverse, with each degenerate set given once. Stability away from Γ wasn't calculated.", "The static permittivity is for a cell that keeps its shape, so it leaves out any part from a piezoelectric strain.", "The remaining notes are on the crystal's structure and ground state.", "In our tests on oxides, the gap in r²SCAN with a U missed measured ones by 0.5 eV on average, and was about as often too wide as too narrow.", "r²SCAN+U can choose the wrong magnetic order, or give one to a crystal that really has none."], "caution": "The crystal's structure or ground state is in some doubt; see the notes after the results.", "values": {"static_permittivity": 5.59, "electronic_permittivity": 2.36, "ionic_permittivity": 3.23, "refractive_index": 1.54, "principal_refractive_indices": [1.503, 1.553, 1.553], "birefringence": 0.05, "reflectance_below_the_gap": 0.045, "electronic_polarisability_Å3_per_formula_unit": 13.5, "static_permittivity_tensor": [[6.1, 0, 0], [0, 6.1, 0], [0, 0, 4.55]], "electronic_permittivity_tensor": [[2.41, 0, 0], [0, 2.41, 0], [0, 0, 2.26]], "born_charges_e": [{"site": "K", "mean": 1.2, "tensor": [[1.1, 0.1, -0.02], [0.1, 1.1, -0.02], [0, 0, 1.39]]}, {"site": "Fe", "mean": 2.19, "tensor": [[2.68, -0.03, 0], [0.03, 2.68, 0], [0, 0, 1.21]]}, {"site": "P", "mean": 3.32, "tensor": [[3.64, 0.08, 0.01], [0.08, 3.64, 0.01], [-0.02, -0.02, 2.7]]}, {"site": "O1", "mean": -1.87, "tensor": [[-2.26, 1.28, 0], [1.28, -2.26, 0], [0, 0, -1.1]]}, {"site": "O2", "mean": -1.38, "tensor": [[-1.18, -0.02, -0.05], [-0.02, -1.18, -0.05], [0.01, 0.01, -1.78]]}, {"site": "O3", "mean": -1.65, "tensor": [[-1.33, -0.42, -0.03], [-0.49, -2.43, -0.23], [-0.01, -0.07, -1.19]]}], "infrared_active_frequencies_cm-1": [67, 105, 118, 123, 136, 136, 148, 162, 167, 182, 199, 267, 307, 327, 336, 455, 482, 513, 554, 588, 617, 694, 898, 1011, 1019, 1046, 1168, 1185], "permittivity_that_each_adds": [0.01, 0.11, 0.16, 0.51, 0.02, 0.12, 0.03, 0.31, 0.34, 0.31, 0.01, 0.24, 0.0, 0.24, 0.0, 0.13, 0.01, 0.22, 0.01, 0.0, 0.04, 0.01, 0.18, 0.01, 0.0, 0.15, 0.0, 0.06], "other_optical_frequencies_cm-1": [75, 97, 113, 114, 120, 121, 133, 150, 205, 218, 235, 312, 401, 449, 490, 499, 507, 617, 681, 1025, 1027, 1128, 1185], "highest_polar_longitudinal_frequency_cm-1": 1236}, "structure": {"cell": {"a": 8.118, "c": 5.511}, "sites": [["K", "4e", 0.1656, 0.6656, 0.4897], ["Fe", "2a", 0, 0, 0], ["P", "4e", 0.3665, 0.8665, 0.0389], ["O", "2c", 0, 0.5, 0.863], ["O", "4e", 0.3643, 0.8643, 0.7675], ["O", "8f", 0.0763, 0.2068, 0.8385]], "relaxed_in": "r²SCAN+U (U = 2.5 eV on Fe)", "starting_structure": "a measured one from the Crystallography Open Database"}, "ground_state": {"method": "r²SCAN+U", "program": "dft", "energy_above_hull_meV_per_atom": 0, "magnetic_order": "antiferromagnetic"}, "notes_on_the_results": {"notes": ["Of the 3.23 that the ions add to the mean permittivity, 0.51 comes from the vibration at 123 cm⁻¹ (kinetic energy 53% K, 28% O and 17% P), 0.34 from that at 167 cm⁻¹ (75% K and 20% O) and 0.31 from that at 182 cm⁻¹ (79% K and 14% O). The lowest vibration that adds 0.1 or more is at 105 cm⁻¹ (46% K, 28% O, 14% P and 12% Fe), and adds 0.11. The polar vibrations' mean frequency, weighted by what each adds and taken over inverse squares, is 175 cm⁻¹.", "The lowest optical vibration's kinetic energy is 69% O and 14% Fe, and the highest one's 56% O and 44% P.", "For comparison, the crystal was relaxed again and calculated wholly in PBEsol, with a U of 3.5 eV on Fe. Its volume there is 0.4% smaller. Its gap on the k-mesh is then 3.23 eV. That gives a mean electronic permittivity of 2.56 and a static one of 6.14, with the lowest vibration at 63 cm⁻¹. That relaxation, and any run in PBEsol with phonons or Berry phases, count in this record's times, but not in its values.", "The remaining notes are on the crystal's structure and ground state.", "Learned potentials relaxed some other structures of this formula and put them higher, and DFT didn't calculate them, so one may still be lower."]}, "run_times": {"this_property": ["r²SCAN+U finite-difference Γ-point phonons with their ground state (24 atoms, 24 k-points, spin-polarised): 9.6 min on 16 vCPUs (Intel Xeon).", "r²SCAN+U single point with Berry-phase polarisation (24 atoms, 36 k-points, spin-polarised): 23 s on 4 vCPUs (Intel Xeon).", "r²SCAN+U single point with Berry-phase polarisation, 23 runs (24 atoms, 36 k-points, spin-polarised): 12 to 35 s each on 16 vCPUs (Intel Xeon), summing to 8.7 min.", "HSE06 single point (24 atoms, 8 k-points, spin-polarised): 1.8 min on 16 vCPUs (Intel Xeon).", "HSE06 DFPT permittivity and Born charges with their ground state (24 atoms, 8 k-points, further k-points of its own for the field's response, spin-polarised): 3.4 min on 32 vCPUs (Intel Xeon).", "PBEsol+U single point, 4 runs (24 atoms, spin-polarised): from 14 s (16 k-points, light settings) to 21 s (24 k-points) on 4 vCPUs (AMD EPYC), summing to 67 s.", "PBEsol+U single point (24 atoms, 175 k-points, spin-polarised): 19 s on 16 vCPUs (AMD EPYC).", "PBEsol+U search for the lowest filling of the orbitals, 2 runs (24 atoms, 8 k-points, spin-polarised, light settings): 15 to 38 s each on 4 vCPUs (AMD EPYC).", "PBEsol+U relaxation (24 atoms, 24 k-points, spin-polarised, 6 steps): 17 s on 16 vCPUs (AMD EPYC).", "PBEsol+U single point with band energies, 2 runs (24 atoms, 175 k-points, spin-polarised): 23 s (bands at 16 k-points) and 37 s (bands at 42 k-points) on 16 vCPUs (AMD EPYC).", "PBEsol+U DFPT Γ-point phonons, permittivity and Born charges with their ground state (24 atoms, 24 k-points, further k-points of its own for the field's response, spin-polarised): 1.8 min on 16 vCPUs (Intel Xeon).", "Together these used 8.2 vCPU-hours."]}}